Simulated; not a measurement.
{"formula": "Ba2MnSbO6", "space_group": "I4/mmm", "property": "orbital make-up of the electronic states", "method": {"name": "r²SCAN+U (U = 1.7 eV on Mn), with Löwdin's projections of the states", "program": "our DFT code", "known_error": "In our tests on eleven compounds of Cr to Ni, VASP's U, which acts on other orbitals than our DFT code's, gave the d states 1 to 9 points more of the valence edge, in one made the lowest empty state another band's, and moved the d states' centre up by up to 0.4 eV and the anion's p down by up to 0.6 in the five where those were compared, while another choice of orbitals often changes a share by 10 to 60% of itself."}, "notes": ["Our DFT code projects the states on free atoms' orbitals, made orthogonal by Löwdin's method, and our own script averages over energy, so counts and shares are approximate.", "A shell's centre is the mean energy of the middle 80% of its filled states, over all its element's atoms, and its marks are the means around their 10% and 90% points. Its count includes its share of the bonds, so a formally empty shell has one too.", "What a shell has below the lowest energy that is counted, as in the 2s bands of N, O and F, is left out, so its count can be short.", "Energies are from the valence-band top, and states are counted down to −12 eV, or −17 for Ba 5p and Sb 5s. A shell may have gaps between its marks, so its centre is a mean and needn't be a level. Weight in a distant band can pull a mark far out, and the centre too.", "The U lowers the filled states of the shell that it acts on and raises the empty ones, so these figures depend on its size.", "The shares of the highest filled and the lowest empty state are means over any states that are degenerate with them. Those within 0.3 eV can differ, since a flatter band nearby can outweigh that state.", "The rest of the states lies in shells that aren't named, such as most elements' outer s, or in no orbital, as between the atoms. Most metals' empty p shells aren't projected on, so their neighbours' counts and shares take in part of that weight.", "The empty d shell of Ba is projected on for the shares, and not for the counts.", "The d shell of Ba is wide enough to take in part of the neighbours' states, so its weight in the filled states can be too high.", "These states are calculated without spin–orbit coupling, which would split Ba 5p and Sb 5p.", "The remaining notes are on the crystal's structure and ground state.", "In our tests on oxides, the gap in r²SCAN with a U missed measured ones by 0.5 eV on average, and was about as often too wide as too narrow.", "r²SCAN+U can choose the wrong magnetic order, or give one to a crystal that really has none.", "With a U, an order of the d orbitals can distort a crystal far more than it really does."], "caution": "The crystal's structure or ground state is in some doubt; see the notes after the results.", "values": {"filled_shells": {"Ba 5p": {"electrons_per_atom": 5.9, "centre_eV": -10.75, "lower_mark_eV": -11.1, "upper_mark_eV": -9.3}, "Mn 3d": {"electrons_per_atom": 4.9, "centre_eV": -3.71, "lower_mark_eV": -5.4, "upper_mark_eV": -1.1}, "Sb 5s": {"electrons_per_atom": 0.7, "centre_eV": -8.54, "lower_mark_eV": -8.9, "upper_mark_eV": -7.0}, "Sb 5p": {"electrons_per_atom": 1.1, "centre_eV": -5.22, "lower_mark_eV": -6.5, "upper_mark_eV": -2.8}, "O 2p": {"electrons_per_atom": 5.2, "centre_eV": -2.56, "lower_mark_eV": -5.9, "upper_mark_eV": -1.0}}, "shares_within_0.3_eV_of_the_valence_band_top_percent": {"O 2p": 59, "Mn 3d": 34, "Sb 5p": 1, "Sb 5s": 1, "the rest": 5}, "shares_within_0.3_eV_of_the_conduction_band_bottom_percent": {"Mn 3d": 47, "O 2p": 37, "Sb 5s": 7, "Sb 5p": 1, "the rest": 8}, "shares_of_the_highest_filled_state_percent": {"O 2p": 60, "Mn 3d": 33, "Sb 5s": 1, "the rest": 5}, "shares_of_the_lowest_empty_state_percent": {"Mn 3d": 46, "O 2p": 36, "Sb 5s": 10, "the rest": 8}, "other_spins_edge_below_the_valence_band_top_eV": 0.46, "other_spins_edge_above_the_conduction_band_bottom_eV": 1.73, "top_and_bottom_have_opposite_spins": false}, "structure": {"cell": {"a": 5.624, "c": 8.524}, "sites": [["Ba", "4d", 0, 0.5, 0.25], ["Mn", "2a", 0, 0, 0], ["Sb", "2b", 0, 0, 0.5], ["O", "4e", 0, 0, 0.271], ["O", "8h", 0.2454, 0.2454, 0]], "relaxed_in": "r²SCAN+U (U = 1.7 eV on Mn)", "starting_structure": "a calculated one from the Open Quantum Materials Database"}, "ground_state": {"method": "r²SCAN+U", "program": "our DFT code", "energy_above_hull_meV_per_atom": 0, "magnetic_order": "ferromagnetic"}, "notes_on_the_results": {"notes": ["The highest energy at which Ba 5p holds most of the states is −10.39 eV, and the next band begins 1.10 eV above that.", "The remaining notes are on the crystal's structure and ground state.", "The gap depends on the magnetic order: on the k-points of the final runs in r²SCAN+U, an order with opposed spins at +13.6 meV per Mn has a gap about 0.7 eV wider than the given order's.", "The electrons with a U may settle in several states, and this is the lowest that a search found in this cell.", "The search for its ground state included starts in which octahedra of Mn had been given a Jahn–Teller distortion, and the lowest state came from those. Other distortions weren't searched for, so the crystal may be unstable against one.", "Its competing phases had fewer starts in their searches, so one with Mn may have a lower state too, which would raise the energy above the hull."]}, "run_times": {"this_property": ["Our DFT code, r²SCAN+U single point with density of states, 2 runs (20 atoms, 6×6×6 k-mesh, 12×12×12 k-mesh for the density of states, spin-polarised): 3.5 to 7.9 min each on 16 vCPUs (Intel Xeon).", "Of these, the runs added for the analysis of the shells (methods run: r²SCAN+U) used 2.1 vCPU-hours.", "A calculation may also rest on runs that weren't added for it."]}}